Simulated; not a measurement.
{"formula": "Gd2Co2I", "space_group": "P-6m2", "property": "plasma frequency and Fermi velocity", "method": {"name": "r²SCAN", "program": "The DFT code and BoltzTraP2 26.3.1", "known_error": "In our tests on 28 metals, its plasma frequencies missed the measured ones by 13% in the median and were mostly too high, most of all in the magnets Fe and FeSn, at 1.7 and 2.6 times the measured."}, "notes": ["BoltzTraP2 interpolated the bands from 1152 irreducible k-points. The sums over the Fermi surface are at 300 K, without spin–orbit coupling. The plasma frequency is Drude's, unscreened. All electrons are taken to have one mean free path λ, which isn't calculated. Correlations that make electrons heavier are left out.", "These are the figures of the magnetic order that is given, and can change much with that order.", "The remaining notes are on the crystal's structure and ground state.", "r²SCAN can give a metal moments that are too large, or that the real one lacks, and can choose the wrong order."], "caution": "The crystal's structure or ground state is in some doubt; see the notes after the results.", "values": {"plasma_frequency_eV": 2.21, "rms_fermi_velocity_1e5_m_per_s": 2.2, "resistivity_times_mean_free_path_1e-16_ohm_m2": 29.8, "lowest_plasma_frequency_eV": 0.75, "highest_plasma_frequency_eV": 2.65, "resistivity_times_mean_free_path_along_best_axis_1e-16_ohm_m2": 21.6, "resistivity_times_mean_free_path_along_worst_axis_1e-16_ohm_m2": 128}, "structure": {"cell": {"a": 4.008, "c": 8.585}, "sites": [["Gd", "2g", 0, 0, 0.211], ["Co", "1c", "1/3", "2/3", 0], ["Co", "1e", "2/3", "1/3", 0], ["I", "1d", "1/3", "2/3", 0.5]], "relaxed_in": "r²SCAN", "starting_structure": "a calculated one from the Open Quantum Materials Database"}, "ground_state": {"method": "r²SCAN", "program": "dft", "energy_above_hull_meV_per_atom": 0, "magnetic_order": "antiferromagnetic", "kind_of_order_is_decided_in_this_method": false}, "notes_on_the_results": {"notes": ["The plasma frequency is 2.65 eV in the ab plane and 0.75 along c, with a root mean square of 2.21. On their own k-mesh, these sums have 0.92 states per eV and atom at the Fermi level.", "The resistivity times λ is 21.6 × 10⁻¹⁶ Ω m² in the ab plane and 128 along c, with a harmonic mean of 29.8.", "The remaining notes are on the crystal's structure and ground state.", "The magnetic order is undecided, since the lowest states are too close to rank with confidence."]}, "run_times": {"this_property": ["r²SCAN single point with band energies, 10 runs (10 atoms, 588 k-points, spin-polarised): from 37 s (bands at 38 k-points) to 3.7 min (bands at 320 k-points) on 16 vCPUs, summing to 18 min.", "BoltzTraP2, band interpolation and Boltzmann transport, 5 runs (10 atoms, 10 bands): from 5 s (224 irreducible k-points) to 15 s (1,152 irreducible k-points) on 4 vCPUs (AMD EPYC), summing to 42 s.", "Together these used 4.8 vCPU-hours."]}}